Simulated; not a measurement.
{"formula": "TlIrCl6", "space_group": "C2", "property": "spin–orbit splittings at the band edges", "method": {"name": "r²SCAN with spin–orbit coupling", "program": "dft", "known_error": "In our tests on 11 semiconductors with no atom heavier than tellurium, r²SCAN's split-off energies were typically 5% under the measured ones (in Carrier and Wei, arXiv:cond-mat/0403409), while its gaps are usually too narrow, and its spin splittings have had only one test against measurement (Sakano et al., arXiv:1205.3005)."}, "notes": ["The bands, and so the gap, were made self-consistent with spin–orbit coupling, with no atom moved.", "Coordinates of k are in the reciprocal axes of the conventional cell.", "The remaining notes are on the crystal's structure and ground state.", "In our tests on compounds of Rh, Ir, Pd, Pt or Au with oxygen or a halogen, the gap in r²SCAN+rVV10 was typically 30 to 50% narrower than HSE06's, which may itself be too wide."], "values": {"r²SCAN_gap_without_the_coupling_eV": 1.4, "r²SCAN_gap_with_the_coupling_eV": 1.3, "valence_top_at": "near k = (0.56, 0, −0.58)", "conduction_bottom_at": "near k = (0.01, 0.13, 0)", "valence_spin_splitting_meV": 100, "conduction_spin_splitting_meV": 35, "conduction_spin_splitting_coefficient_α_eV_Å": 0.26}, "structure": {"cell": {"a": 6.459, "b": 11.122, "c": 6.029, "beta": 110.56}, "sites": [["Tl", "2a", 0, 0, 0], ["Ir", "2a", 0, 0.3335, 0], ["Cl", "4c", 0.2213, 0.3318, 0.767], ["Cl", "4c", 0.2246, 0.1854, 0.2419], ["Cl", "4c", 0.224, 0.4826, 0.2399]], "relaxed_in": "r²SCAN+rVV10", "starting_structure": "a guess, made by putting other elements into another crystal's structure, and relaxing or resizing it with learned potentials"}, "ground_state": {"method": "r²SCAN+rVV10", "program": "dft", "energy_above_hull_meV_per_atom": 0, "magnetic_order": "none"}, "notes_on_the_results": {"notes": ["Without the coupling, neither edge is a threefold level that lies clear of the other bands, so no split-off energy is given.", "Spins at the valence edge: the band's two branches lie 104 meV apart, with their spins roughly along [2 0 1]. The edge is a valley away from the k-points at which time reversal makes them meet, so it has no linear coefficient. Of such points the band comes nearest to the edge at the zone-boundary point k = (0.5, 0.5, −0.5), 46 meV lower, near which its branches part by 2αk, with α of 0.52 eV Å roughly along [1 0 0], 0.23 roughly along [1 3 0], and next to nothing at right angles to both.", "Spins at the conduction edge: the band's two branches lie 35 meV apart. The edge lies 0.072 Å⁻¹ from Γ, where time reversal makes them meet, and 8.6 meV lower than the band there. Near Γ they part by 2αk, with a linear coefficient α of 0.26 eV Å roughly across [1 0 3] and next to nothing along it. The spins point towards the point or away from it, in a radial pattern. Their component along any one axis makes up at most 52% of their squared length, with each direction of k weighted by its splitting squared. Rashba's pattern makes up 1% of the spins' squared length, with the same weights."]}, "run_times": {"this_property": ["r²SCAN single point, 2 runs (8 atoms): 7 s (48 k-points) and 22 s (192 k-points) on 4 vCPUs (Intel Xeon).", "r²SCAN single point with band energies, 2 runs (8 atoms, 48 k-points): 16 s (bands at 43 k-points) and 29 s (bands at 113 k-points) on 4 vCPUs (Intel Xeon).", "r²SCAN+SOC single point with band energies (8 atoms, 48 k-points, with a search for the band edges over many further k-points): 21 s on 16 vCPUs (Intel Xeon).", "Together these used 11 vCPU-minutes."]}}